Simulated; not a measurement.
{"formula": "Ce2AsTe3", "space_group": "P-4m2", "property": "relaxed structure and formation energy", "method": {"name": "r²SCAN+rVV10", "program": "dft"}, "notes": ["A learned potential took the relaxation's first steps, and DFT finished it. No distortion of lower symmetry was looked for, except any that an order of spins or orbitals brings, so the crystal may be unstable against one.", "The values with spin–orbit coupling rest on a further run, with no atom moved and the spins started along c. All the others leave it out.", "The hull is built from a list of measured and predicted phases of these elements, in the same method. Most of those were relaxed by a learned potential and then loosely by DFT, which in a few left the potential's cell as it was.", "The states at the Fermi level are averaged over about 0.1 eV.", "A label such as Te1 counts that element's sites, in the structure's order.", "The formation energy is relative to fcc Ce, grey As and trigonal Te.", "Our list of phases has no other structure of this formula, so none was compared.", "r²SCAN leaves the 4f electron of trivalent Ce at the Fermi level, which can make an insulator a metal. A partly filled 4f shell has several states in r²SCAN, and a calculation can end in one that is up to 0.1 eV per atom above the lowest.", "r²SCAN+rVV10 can give a metal moments that are too large, or that the real one lacks, and can choose the wrong order.", "The moment on Ce is the spin alone, without the orbital moment, which opposes the spin and is usually larger."], "caution": "Some of these results are doubtful; see the notes after them.", "values": {"formation_energy_eV_per_atom": -1.465, "energy_above_hull_meV_per_atom": 2, "cohesive_energy_eV_per_atom": 4.68, "band_gap_eV": 0.0, "states_at_fermi_level_per_eV_per_atom": 0.31, "unenhanced_sommerfeld_coefficient_mJ_per_K2_per_mol_of_atoms": 0.73, "density_g_per_cm3": 7.09, "volume_Å3_per_atom": 28.81, "magnetic_order": "antiferromagnetic", "kind_of_order_is_decided_in_this_method": false, "net_moment_μB_per_formula_unit": 0.0, "formation_energy_with_spin_orbit_eV_per_atom": -1.459, "band_gap_with_spin_orbit_eV": 0.0, "states_at_fermi_level_with_spin_orbit_per_eV_per_atom": 0.32, "dimensions_of_bonding": 3, "is_polar": false, "nearest_neighbours_Å": {"As–Te": 3.07, "Ce–Te": 3.21}, "neighbours": {"Ce": "7 Te (4 at 3.21, 2 at 3.27 and 1 at 3.35 Å) and 2 As at 3.27 Å", "As": "4 Te at 3.07 Å and 4 Ce at 3.27 Å", "Te1": "4 As at 3.07 Å and 4 Ce at 3.27 Å", "Te2": "5 Ce (4 at 3.21 and 1 at 3.35 Å)"}, "lowest_mixture_of_other_formulas": [{"formula": "Ce10Te19", "space_group": "P4_2/n", "share_of_atoms": 0.537, "formation_energy_eV_per_atom": -1.563, "structure_is_from": "the Materials Project"}, {"formula": "CeAsTe", "space_group": "Pnma", "share_of_atoms": 0.444, "formation_energy_eV_per_atom": -1.413, "structure_is_by_analogy": true}, {"formula": "As", "share_of_atoms": 0.018}], "energy_above_that_mixture_meV_per_atom": 2}, "structure": {"cell": {"a": 4.336, "c": 9.194}, "sites": [["Ce", "2g", 0, 0.5, 0.2658], ["As", "1a", 0, 0, 0], ["Te", "1b", 0.5, 0.5, 0], ["Te", "2g", 0, 0.5, 0.6297]], "relaxed_in": "r²SCAN+rVV10", "before_relaxation": {"source": "a calculated one from the Alexandria database", "space_group": "P-4m2", "cell": {"a": 4.334, "c": 9.09}, "sites": [["Ce", "2g", 0, 0.5, 0.2619], ["As", "1a", 0, 0, 0], ["Te", "1b", 0.5, 0.5, 0], ["Te", "2g", 0, 0.5, 0.6311]]}}, "notes_on_the_results": {"notes": ["Through its 2 As and 7 Te, Ce shares faces with 4 Ce, edges with 8 Ce, and corners with 4 Ce.", "The relaxed crystal is itself among the listed phases, one from Alexandria.", "The magnetic order is undecided, since the states that were compared may fill their orbitals differently.", "In its magnetic order, a distortion strains the crystal by up to 0.3%, which is averaged out in the structure that is given."], "on_the_method": {"known_error": "On compounds with a large volume per atom in our tests, it missed measured formation enthalpies by 0.06 eV per atom and volumes by 1.7% on average. Its competing phases and elements may have used any of our builds. Put on one zero, their energies agreed within 0.13 meV per atom in nine of ten, but about one magnetic run in fifty ended in another state."}}, "run_times": {"relaxation_and_ground_state": ["The learned potential PET-MAD, first guess at the structure, which DFT may not use (6 atoms): 11 s on 4 vCPUs (AMD EPYC).", "r²SCAN+rVV10 single point, 7 runs (6 atoms, spin-polarised): from 57 s (64 k-points) to 3.9 min (294 k-points, light settings) on 4 vCPUs (Intel Xeon), summing to 17 min.", "r²SCAN+rVV10 single point, 7 runs (spin-polarised): from 31 s (12 atoms, 196 k-points, light settings) to 4.7 min (24 atoms, 96 k-points, light settings) on 16 vCPUs, summing to 15 min.", "r²SCAN+rVV10 relaxation, 4 runs (spin-polarised): from 65 s (12 atoms, 108 k-points, 4 steps) to 6.0 min (12 atoms, 280 k-points, 4 steps) on 16 vCPUs, summing to 11 min.", "r²SCAN+rVV10 single point (6 atoms, 294 k-points, light settings): 15 s on 4 vCPUs (Intel Xeon).", "r²SCAN+rVV10 single point with band energies (12 atoms, 280 k-points, bands at 143 k-points, spin-polarised): 5.4 min on 16 vCPUs (Intel Xeon).", "r²SCAN+rVV10 single point with density of states (12 atoms, 64 k-points, 512-point k-mesh for the density of states, spin-polarised): 1.8 min on 16 vCPUs (Intel Xeon).", "r²SCAN+rVV10+SOC single point with density of states (12 atoms, 64 k-points, 512-point k-mesh for the density of states): 15 min on 16 vCPUs (Intel Xeon).", "Together these used 14 vCPU-hours."]}}